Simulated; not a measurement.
{"formula": "CdZn3Se4", "space_group": "P-4m2", "property": "orbital make-up of the electronic states", "method": {"name": "r²SCAN+rVV10, with Löwdin's projections of the states", "program": "our DFT code", "known_error": "In our tests on 61 crystals, our DFT code and VASP agreed within 0.05 eV on a centre and 1 point on a share nine times in ten, but another choice of orbitals often changes a share by 10 to 60% of itself, and typically moves a centre by 0.1 eV, or by 0.3 for an early metal's d and 0.7 for a metal's p."}, "notes": ["Our DFT code projects the states on free atoms' orbitals, made orthogonal by Löwdin's method, and our own script averages over energy, so counts and shares are approximate.", "A shell's centre is the mean energy of the middle 80% of its filled states, over all its element's atoms, and its marks are the means around their 10% and 90% points. Its count includes its share of the bonds, so a formally empty shell has one too.", "In our tests against measurement (in arXiv:1505.05245 and arXiv:2007.11150), r²SCAN put the d states of Zn and Cd 1.6 to 3.2 eV too high.", "Energies are from the valence-band top, and states are counted down to −17 eV. A shell may have gaps between its marks, so its centre is a mean and needn't be a level. Weight in a distant band can pull a mark far out, and the centre too.", "The shares of the highest filled and the lowest empty state are means over any states that are degenerate with them. Those within 0.3 eV can differ, since a flatter band nearby can outweigh that state.", "These states are calculated without spin–orbit coupling, which would split Se 4p.", "The remaining notes are on the crystal's structure and ground state.", "The gap in r²SCAN+rVV10 is typically 20 to 30% too narrow, by our tests."], "caution": "Some of these results are doubtful; see the notes after them.", "structure": {"cell": {"a": 4.051, "c": 11.604}, "sites": [["Cd", "1a", 0, 0, 0], ["Zn", "1d", 0, 0, 0.5], ["Zn", "2f", 0.5, 0.5, 0.2616], ["Se", "2g", 0, 0.5, 0.1432], ["Se", "2g", 0, 0.5, 0.6192]], "relaxed_in": "r²SCAN+rVV10", "starting_structure": "a calculated one from the Alexandria database"}, "values": {"filled_shells": {"Cd 4d": {"electrons_per_atom": 10.0, "centre_eV": -8.03, "lower_mark_eV": -8.2, "upper_mark_eV": -7.7}, "Zn 3d": {"electrons_per_atom": 10.0, "centre_eV": -6.42, "lower_mark_eV": -6.6, "upper_mark_eV": -5.9}, "Se 4p": {"electrons_per_atom": 5.2, "centre_eV": -2.44, "lower_mark_eV": -5.3, "upper_mark_eV": -0.8}}, "shares_within_0.3_eV_of_the_valence_band_top_percent": {"Se 4p": 91, "Zn 3d": 5, "Cd 4d": 2, "the rest": 2}, "shares_within_0.3_eV_of_the_conduction_band_bottom_percent": {"Se 4p": 8, "the rest": 92}, "shares_of_the_highest_filled_state_percent": {"Se 4p": 92, "Zn 3d": 5, "Cd 4d": 2, "the rest": 1}, "shares_of_the_lowest_empty_state_percent": {"Se 4p": 1, "the rest": 99}}, "ground_state": {"method": "r²SCAN+rVV10", "program": "our DFT code", "energy_above_hull_meV_per_atom": 10, "magnetic_order": "none"}, "notes_on_the_results": {"notes": ["At the conduction-band bottom the band is so light that few k-points lie near it, so the shares within 0.3 eV of it may be off by 10 points.", "The rest of the states lies in shells that aren't named, such as most elements' outer s, or in no orbital, as between the atoms. At the conduction-band bottom it is so large that the named shells are a poor description. Most metals' empty p shells aren't projected on, so their neighbours' counts and shares take in part of that weight."]}, "run_times": {"this_property": ["Our DFT code, r²SCAN+rVV10 single point with density of states (8 atoms, 108 k-points, 980-point k-mesh for the density of states): 16 s on 16 vCPUs (AMD EPYC)."]}}